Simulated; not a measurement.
{"fragment": "RuH2(PF3)4", "formula": "RuP4H2F12", "covered_by": "CH3CH(CH2)CH3*, 3 in the cell, or 1.9 a nm²", "abbreviations": {"CH3CH(CH2)CH3": "isobutyl, C4H9"}, "face": "RuAl(100)", "about": "Part of a network of reactions for the thermal atomic layer deposition of RuAl on itself. The slab was cut from the crystal at rev-vdW-DF2's lattice (a = 2.993 Å), and is 8.8 Å thick, with its lowest 57% of atoms held and Al outermost. In rev-vdW-DF2 it had the lowest surface energy of 8 endings of 5 low-index faces that aren't polar, each in its smallest cell, at chemical potentials midway between those of the film's equilibria with its two neighbouring solids. In rev-vdW-DF2's tests of this slab with Cl, CO and an adatom, a finer k-mesh than the energies' moved an energy of adsorption by up to 0.02 eV (0.9%), a wider cell (where the site was the same) by 0.02 eV (0.9%), and more held layers by 0.02 eV (1.2%), where the percentages are of those energies' mean size.", "method": "Plane-wave PAW DFT in our DFT code. rev-vdW-DF2 made the structures and vibrations, from starts that learned potentials proposed, and r²SCAN+rVV10, optB88-vdW and RPBE are single points on those structures. optB88-vdW is close kin to rev-vdW-DF2, so their agreement shows little. RPBE has no dispersion, so it binds large fragments too weakly, to the slab and to each other. A star marks what is adsorbed. Energies are electronic, with no zero-point energy unless they say so. PET-MAD ran with D3 dispersion. The slab is Al72Ru54, with its lowest 72 atoms held, in a cell of 1.61 nm² by 32.5 Å, with a dipole correction. Its k-mesh is 2×2 shifted for structures and 3×3 for energies, which are extrapolated from a Gaussian smearing of 0.2 eV. Each energy had a search for lower electronic states. rev-vdW-DF2's also tested for a magnet, and the other methods have spin only where it found one. In a bond or a structure the slab's atoms are marked (s) and the layer's (l), and z is from the slab's highest atom under the layer alone. Atoms count as bonded within 1.22 times the sum of their covalent radii plus 0.1 Å, and hollows of different stacking aren't told apart. Wavenumbers are with the slab held still, so by the reduced mass the stretch of a bond to one of its atoms is too low, by up to about half where that atom is much the lighter. The layer is held still too, so the stretch of a heavy atom's bond to one of its light atoms can be several times too low. The layer's copies are spectators, and whatever the equation names is added to them. Every structure has that same count, which stay whole on the slab but are arranged anew, and its energy is taken against the layer alone, as its own search arranged it, which needn't be the lowest way. What is added can squeeze the spectators into the rest of a small cell, which can cost more than on a wide face at this coverage. Only a metal atom that is added, bare or in a complex, may bond to spectators, and not if one of its ligands is their like. Any other bond to one counts as another species, and so as another step. Whether such a layer would form, or last at a process's temperature, isn't tested here.", "the_layer_alone_in_rev-vdW-DF2": {"copies_by_their_bonds": {"C to 1 Al": 3}}, "known_errors": ["Against 9 binding energies of H, O and small molecules on Ru, Rh and Ir, derived from measurements, the mean absolute error was 0.33 eV (29% of the mean size) in rev-vdW-DF2, 0.49 (43%) in r²SCAN+rVV10, 0.33 (29%) in optB88-vdW and 0.29 (25%) in RPBE. In rev-vdW-DF2, all of them were too strong. RPBE's error is mostly that of NH₃ and two alkanes, which it binds too weakly or not at all. In rev-vdW-DF2, 7 differences between them of over 0.2 eV (0.61 on average) were 25% off, and 100% had the right sign. So rev-vdW-DF2 missed our pass mark (0.2 eV and 25%, with differences under 50% off and 85% right in sign). Trends between faces are barely tested. No measured case had a halogen, a precursor or a large ligand, or was on Mo or a compound.", "In all 26 whole reactions that were checked against tabulated enthalpies (of metal halides, carbonyls and RuO₄), all four methods put the way from the gaseous precursor to the film too far uphill, by a mean 1.6 to 1.9 eV a molecule (47% to 57% of the mean size). Their spread doesn't show this error, and how it's shared among the steps is unknown.", "That check is of clean faces. Among spectators only two values were checked, water's binding among O on Ru and CO's barrier to burning among O on Rh (with 0.44 of a layer, against the measured 0.5), and the mean absolute error was 0.18 eV (20% of the mean size) in rev-vdW-DF2, 0.33 (37%) in r²SCAN+rVV10, 0.18 (21%) in optB88-vdW and 0.27 (30%) in RPBE. These are too few for a pass.", "A lower arrangement may exist. A fragment that is no step's reactant has seldom had such a start.", "Of 161 random states and tops on covered faces, a search twice as long from another seed found one lower by over 0.1 eV for 29 (18%), by 1.12 eV at most, and only a higher one for 25. It found one for 1 of the 2 that had none.", "In 14 random cases with no spin in the narrower cells, VASP's r²SCAN+rVV10 gave the saddles' heights over their two ends within 0.008 eV of this program's on average (1.0% of their mean size), and 0.04 eV at worst."], "search": "The learned potential PET-MAD relaxed 56 starts, and then 32 changes to the lowest. The starts brought the free molecule down onto the layer or into a hole in it, or took its poses from the clean face, so a lower form may lie behind a barrier. One more had DFT's state on the clean face, held while the spectators settled. Another learned potential relaxed the lowest again. DFT relaxed 6 of the proposed structures.", "reaction": "RuH2(PF3)4(g) → RuH2(PF3)4*", "its_energy_eV": {"covered": {"rev-vdW-DF2": -0.87, "r²SCAN+rVV10": -0.96, "optB88-vdW": -1.2, "RPBE": 0.47, "range": "1.67 eV, 191% of their mean size (0.33 eV without RPBE)", "signs": "differ, but only by RPBE's"}}, "in_rev-vdW-DF2": {"bonded": "no bond to the slab", "bonds_to_the_slab_Å": "none, and the nearest contact is 2.35 Å", "own_bonds_Å": {"Ru1–P3": 2.23, "F2–P3": 1.57, "P3–F4": 1.58, "P3–F5": 1.57, "Ru1–P7": 2.24, "F6–P7": 1.57, "P7–F8": 1.57, "P7–F9": 1.58, "Ru1–P11": 2.26, "F10–P11": 1.58, "P11–F12": 1.58, "P11–F13": 1.58, "Ru1–P15": 2.26, "F14–P15": 1.58, "P15–F16": 1.57, "P15–F17": 1.58, "Ru1–H18": 1.7, "Ru1–H19": 1.65}, "bader_charge_e": -0.29, "bader_charges_e": {"Ru1": 0.15, "F2": -0.79, "P3": 2.42, "F4": -0.82, "F5": -0.81, "F6": -0.82, "P7": 2.43, "F8": -0.79, "F9": -0.81, "F10": -0.79, "P11": 2.36, "F12": -0.81, "F13": -0.82, "F14": -0.79, "P15": 2.4, "F16": -0.79, "F17": -0.79}, "work_function_eV": {"the_layer_alone": 3.75, "with_it": 3.63}, "wavenumbers_cm-1": "18 21 23 24 29 31 34 42 47 50 60 68 72 76 83 167 168 181 203 207 209 210 211 215 281 284 287 335 338 346 354 358 363 364 373 473 474 482 503 558 603 674 695 787 799 807 810 821 824 832 838 846 849 855 872 1519 1928", "to_the_nearest_spectators_Å": ["H19–H(l) 2.26", "F5–H(l) 2.66", "F13–H(l) 2.68"], "structure_Å": "Ru1 0.00 0.00 3.81; F2 2.67 1.68 4.79; P3 1.97 1.02 3.54; F4 2.01 2.28 2.59; F5 3.22 0.26 2.95; F6 -2.93 0.93 2.70; P7 -2.22 -0.17 3.57; F8 -3.14 -0.06 4.84; F9 -2.87 -1.45 2.92; F10 1.00 -3.04 4.80; P11 0.60 -2.17 3.55; F12 -0.44 -3.17 2.91; F13 1.84 -2.52 2.64; F14 -0.92 -0.99 6.85; P15 0.02 0.00 6.07; F16 -0.35 1.33 6.83; F17 1.37 -0.32 6.82; H18 -0.06 0.13 2.11; H19 -0.44 1.59 3.80; H(l) -0.83 3.79 4.10; H(l) 5.42 1.66 2.44; H(l) 4.15 -2.14 3.95"}, "notes": ["So that value says nothing of the layer's effect, and isn't given."], "doubts": ["Some of these results are doubtful; see the notes after them."], "notes_on_the_results": {"doubts": ["In rev-vdW-DF2 2 of 6 starts of RuH2(PF3)4* didn't stay as they were. The lowest of those became RuH2(PF2)2(PF3)2* + 2 F*, 4.36 eV below the given state, which may be short-lived."]}, "run_times": ["a search for a fragment's layers with the learned potential PET-MAD (269 atoms): 10,760 s on 16 vCPUs (AMD EPYC).", "anneals by molecular dynamics, and relaxations with a learned potential, and not DFT (165 atoms): 103 s on one shared H100.", "relaxations with a learned potential, and not DFT, 2 runs (165 to 184 atoms): 2 to 3 s each on one shared H100.", "rev-vdW-DF2 relaxation of a slab in our DFT code, 10 runs (165 to 184 atoms): 363 to 1,271 s each on 16 vCPUs (AMD EPYC, Intel Xeon).", "rev-vdW-DF2 single point on a slab in our DFT code, with a search for lower electronic states, 3 runs (165 atoms): 113 to 759 s each on 16 vCPUs (AMD EPYC, Intel Xeon).", "a search for a fragment's poses with the learned potential PET-MAD (145 atoms): 1,086 s on 16 vCPUs (AMD EPYC).", "a search for a fragment's poses among spectators with the learned potential PET-MAD (184 atoms): 713 s on 16 vCPUs (Intel Xeon).", "a search for spectators' places around a held fragment with the learned potential PET-MAD (184 atoms): 158 s on 16 vCPUs (Intel Xeon).", "r²SCAN+rVV10 single point on a slab in our DFT code, with a search for lower electronic states, 2 runs (165 to 184 atoms): 397 to 929 s each on 16 vCPUs (Intel Xeon).", "optB88-vdW single point on a slab in our DFT code, with a search for lower electronic states, 2 runs (165 to 184 atoms): 140 to 420 s each on 16 vCPUs (AMD EPYC, Intel Xeon).", "RPBE single point on a slab in our DFT code, with a search for lower electronic states, 2 runs (165 to 184 atoms): 126 to 195 s each on 16 vCPUs (AMD EPYC, Intel Xeon).", "a run of our DFT code that needed more memory (184 atoms): 863 s on 16 vCPUs (Intel Xeon).", "rev-vdW-DF2 single point on a slab in our DFT code, with a search for lower electronic states (184 atoms): 223 s on 32 vCPUs (AMD EPYC).", "rev-vdW-DF2 force constants of an adsorbate by finite differences in our DFT code, 4 runs (184 atoms): 654 to 1,370 s each on 16 vCPUs (AMD EPYC, Intel Xeon)."]}